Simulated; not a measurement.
{"formula": "Tl2US3", "space_group": "P2_1/m", "property": "magnetic ground state among collinear orders", "method": {"name": "r²SCAN+rVV10", "program": "dft", "known_error": "On compounds of Ce, Yb and the actinides in our tests, it told rightly whether a magnet has a net moment or is an antiferromagnet in 29 of 41, and gave moments to 30 of 43 that have no magnetic order."}, "notes": ["The moments are spins alone, and a site's is that within a sphere whose radius is about 0.4 of its atom's shortest bond.", "A label such as S1 counts that element's sites, in the structure's order.", "The values with spin–orbit coupling rest on a further run, with no atom moved and the spins started along c. All the others leave it out. A small change in an actinide's spin doesn't show that the coupling matters little.", "A partly filled 5f shell has several states in r²SCAN, and a calculation can end in one that is up to 0.1 eV per atom above the lowest, with another gap and another ranking of the magnetic orders.", "The moments on uranium are the spins alone, without the orbital moment, which opposes the spin and is usually as large or larger. The real moments on uranium, and their order, may be quite different, or they may vanish.", "The fillings of the 5f orbitals in these states weren't compared, so some of the difference between them may not be a coupling of the spins.", "r²SCAN puts the filled 5f levels of uranium too high and the empty ones too low, so the real gap may be much wider than r²SCAN's.", "The ground state's two gaps alone don't show whether spin–orbit coupling has inverted the bands.", "With spin–orbit coupling a gap in r²SCAN+rVV10 is usually too narrow, unless the bands are inverted, so it needn't be nearer the real one than the gap without."], "caution": "Some of these results are doubtful; see the notes after them.", "values": {"magnetic_order": "antiferromagnetic", "kind_of_order_is_decided_in_this_method": true, "net_moment_μB_per_formula_unit": 0.0, "site_moments_μB": {"U": [1.86, -1.86], "S1": [0.04, -0.04], "S2": [0.04, -0.04]}, "with_spin_orbit": {"sizes_of_spin_moments_μB": {"U": 1.71}}, "without_it_on_the_same_k_points": {"sizes_of_spin_moments_μB": {"U": 1.86}}, "list_of_orders": [{"order": "the ground state's order (spins opposed in none of the U–U pairs at 4.08 Å, all at 4.16 Å, none at 7.38 Å and all at 7.90 Å)", "energy_meV_per_magnetic_atom": -90}, {"order": "spins opposed in none of the U–U pairs at 4.08 Å, all at 4.16 Å, all at 7.38 Å and all at 7.90 Å", "energy_meV_per_magnetic_atom": -89}, {"order": "spins opposed in none of the U–U pairs at 4.08 Å, all at 4.16 Å, none at 7.38 Å and none at 7.90 Å", "energy_meV_per_magnetic_atom": -89}, {"order": "spins opposed in all of the U–U pairs at 4.08 Å, half at 4.16 Å, half at 7.38 Å and none at 7.90 Å", "energy_meV_per_magnetic_atom": -81}, {"order": "parallel spins", "energy_meV_per_magnetic_atom": 0}]}, "structure": {"cell": {"a": 7.893, "b": 4.107, "c": 10.344, "beta": 94.41}, "sites": [["Tl", "2e", 0.0616, 0.25, 0.1637], ["Tl", "2e", 0.759, 0.25, 0.5045], ["U", "2e", 0.4203, 0.25, 0.8318], ["S", "2e", 0.1319, 0.25, 0.6912], ["S", "2e", 0.4538, 0.25, 0.3006], ["S", "2e", 0.6926, 0.25, 0.0146]], "relaxed_in": "r²SCAN+rVV10", "starting_structure": "a calculated one, made by putting other elements into a structure from the Materials Project or the Crystallography Open Database and relaxing it with the learned potential PET-OMat"}, "ground_state": {"method": "r²SCAN+rVV10", "program": "dft", "energy_above_hull_meV_per_atom": 15}, "notes_on_the_results": {"notes": ["By their coarse meshes of k-points, the list's energies can be several meV off.", "Spins are parallel out to 4.11 Å, and opposed in all of the U–U pairs at 4.15 Å. The spins form (101) layers 3.0 Å apart, two up and two down.", "This is the lowest state found from 12 collinear starts. The list's distances and energies, per U, are from rougher runs with fewer k-points, on the structure relaxed from parallel spins. With the two compared states relaxed and with the full k-points, this state lies 80 meV per U below parallel spins. The list leaves out further states, from −81 up."]}}